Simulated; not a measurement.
{"formula": "Zr6FeRu5", "space_group": "Immm", "property": "magnetic ground state among collinear orders", "method": {"name": "r²SCAN", "program": "dft", "known_error": "On metals of V to Ni other than oxides and halides in our tests, it told rightly whether a magnet has a net moment or is an antiferromagnet in 82 of 96, made strong magnets' net moments 14% too large on average, and gave moments to 13 of 22 that have no magnetic order. Its competing phases and elements may have used any of our builds. Put on one zero, their energies agreed within 0.13 meV per atom in nine of ten, but about one magnetic run in fifty ended in another state."}, "notes": ["The moments are spins alone, and a site's is that within a sphere whose radius is about 0.4 of its atom's shortest bond.", "A label such as Zr2 counts that element's sites, in the structure's order.", "r²SCAN puts the magnetic metals Cr, Fe and Co too low in energy beside many of their compounds, so one that has been made can seem unstable, most of all where that element is among its competing phases.", "Plain r²SCAN's moments in the antiferromagnetic metals that we tested were about right where the measured ones are large, but 1 to 2 μB too high where those are about 2 μB or less. Plain r²SCAN also gives moments, small or large, to many metals that have no magnetic order."], "caution": "Some of these results are doubtful; see the notes after them.", "structure": {"cell": {"a": 4.593, "b": 6.504, "c": 13.781}, "sites": [["Zr", "4g", 0, 0.2476, 0], ["Zr", "8l", 0, 0.2514, 0.3345], ["Fe", "2b", 0, 0.5, 0.5], ["Ru", "2c", 0.5, 0.5, 0], ["Ru", "4i", 0, 0, 0.1668], ["Ru", "4j", 0.5, 0, 0.3332]], "relaxed_in": "r²SCAN", "starting_structure": "a calculated one from the Alexandria database"}, "values": {"magnetic_order": "antiferromagnetic", "kind_of_order_is_decided_in_this_method": true, "net_moment_μB_per_formula_unit": 0.0, "site_moments_μB": {"Zr2": [0.05, -0.05], "Fe": [1.51, -1.51], "Ru1": [0.14, -0.14], "Ru2": [0.04, -0.04], "Ru3": [0.06, -0.06]}, "list_of_orders": [{"order": "the ground state's order (spins opposed in all of the Fe–Fe pairs at 4.59 Å, none at 6.51 Å and half at 7.95 Å)", "energy_meV_per_magnetic_atom": -23}, {"order": "spins opposed in none of the Fe–Fe pairs at 4.59 Å, none at 6.51 Å and all at 7.95 Å", "energy_meV_per_magnetic_atom": -11.3}, {"order": "parallel spins", "energy_meV_per_magnetic_atom": 0}, {"order": "spins opposed in all of the Fe–Fe pairs at 4.59 Å, all at 6.51 Å and half at 7.95 Å", "energy_meV_per_magnetic_atom": 19.9}]}, "ground_state": {"method": "r²SCAN", "program": "dft", "energy_above_hull_meV_per_atom": 25}, "notes_on_the_results": {"notes": ["By their coarse meshes of k-points, the list's energies can be several meV off.", "Spins are opposed in all of the Fe–Fe pairs at 4.59 Å and in none at 6.50 Å. The spins form alternating (101) layers, 4.4 Å apart.", "This is the lowest state found from ten collinear starts. The list's distances and energies, per Fe, are from rougher runs with fewer k-points, on the structure relaxed from parallel spins. With the two compared states relaxed and with the full k-points, this state lies 26 meV per Fe below parallel spins. The list leaves out further states, from +40 up."]}}